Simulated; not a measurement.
{"formula": "Sr2CoTaO6", "space_group": "C2/m", "property": "electric field gradients and quadrupole couplings", "method": {"name": "r²SCAN+U (U = 2.3 eV on Co)", "program": "dft", "known_error": "These runs use the DFT code's usual PAW data, as the ground state did."}, "notes": ["The gradients are for atoms at rest. Vzz is the tensor's principal value of largest size. A coupling is the size of eQVzz/h, for the isotope's tabulated quadrupole moment Q (Stone, IAEA, INDC(NDS)-0833, 2021). A site's number counts its element's sites in the structure's order.", "Spin–orbit coupling is left out, which can move the gradients at and beside Ta. In our tests it moved some heavy elements' by next to nothing, and Bi's in Bi₂Se₃ by over half.", "The remaining notes are on the crystal's structure and ground state.", "In a compound of low-spin Fe, Co or Ni without moments, the gap in r²SCAN+U can be too wide as well as too narrow."], "caution": "Some of these results are doubtful; see the notes after them.", "values": {"sites": {"Sr": {"Vzz_1e21_V_per_m2": -0.011, "asymmetry": 0.11, "isotope": "87Sr", "quadrupole_coupling_size_MHz": 0.082, "highest_NQR_line_MHz": 0.014}, "Co": {"Vzz_1e21_V_per_m2": 0.0}, "Ta": {"Vzz_1e21_V_per_m2": 0.015, "asymmetry": 0.99, "isotope": "181Ta", "quadrupole_coupling_size_MHz": 1.17, "highest_NQR_line_MHz": 0.224}, "O1": {"Vzz_1e21_V_per_m2": 6.34, "asymmetry": 0.0, "Vzz_axis": "along its bonds to Co and Ta", "isotope": "17O", "quadrupole_coupling_size_MHz": 3.93, "highest_NQR_line_MHz": 1.18}, "O2": {"Vzz_1e21_V_per_m2": 6.34, "asymmetry": 0.0, "Vzz_axis": "along its bonds to Co and Ta", "isotope": "17O", "quadrupole_coupling_size_MHz": 3.93, "highest_NQR_line_MHz": 1.18}}}, "structure": {"cell": {"a": 9.52, "b": 5.497, "c": 5.496, "beta": 125.26}, "sites": [["Sr", "4i", 0.25, 0, 0.75], ["Co", "2a", 0, 0, 0], ["Ta", "2d", 0, 0.5, 0.5], ["O", "4i", 0.2464, 0, 0.2436], ["O", "8j", 0.0014, 0.2464, 0.2479]], "relaxed_in": "r²SCAN+U (U = 2.3 eV on Co)", "starting_structure": "a calculated one from the Alexandria database"}, "ground_state": {"method": "r²SCAN+U", "program": "dft", "energy_above_hull_meV_per_atom": 0, "magnetic_order": "none"}, "notes_on_the_results": {"notes": ["By Löwdin's projections in the DFT code, O1's p orbital along the axis of Vzz holds 1.56 electrons, and the two across it 1.71 each on average; O2's p orbital along the axis of Vzz holds 1.56 electrons, and the two across it 1.71 each on average. These counts move charge from anions to cations, so they compare only between sites with like neighbours, and to about 0.03 electron. In our tests an imbalance of under 0.2 electron followed the gradient poorly.", "At Co, Vzz is under 0.005 in size, and is counted as zero.", "Where the asymmetry is near 1, Vzz's sign and axis say little.", "The remaining notes are on the crystal's structure and ground state.", "The crystal's structure is within 0.1 Å of space group Fm-3m.", "The crystal's relaxation began in space group C2 with 40 atoms in the primitive cell, and ended within 0.03 Å of the higher symmetry of space group C2/m."]}, "run_times": {"this_property": ["r²SCAN+U single point with electric field gradients (40 atoms, 80 k-points): 5.1 min on 4 vCPUs (Intel Xeon).", "r²SCAN+U single point (40 atoms, 80 k-points): 2.4 min on 16 vCPUs (Intel Xeon).", "Together these used 59 vCPU-minutes."]}}